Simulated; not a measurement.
{"formula": "LiCuP3O9", "space_group": "P-1", "property": "orbital make-up of the electronic states", "method": {"name": "r²SCAN+U (U = 3 eV on Cu), with Löwdin's projections of the states", "program": "our DFT code", "known_error": "In our tests on eleven compounds of Cr to Ni, VASP's U, which acts on other orbitals than our DFT code's, gave the d states 1 to 9 points more of the valence edge, in one made the lowest empty state another band's, and moved the d states' centre up by up to 0.4 eV and the anion's p down by up to 0.6 in the five where those were compared, while another choice of orbitals often changes a share by 10 to 60% of itself."}, "notes": ["Our DFT code projects the states on free atoms' orbitals, made orthogonal by Löwdin's method, and our own script averages over energy, so counts and shares are approximate.", "A shell's centre is the mean energy of the middle 80% of its filled states, over all its element's atoms, and its marks are the means around their 10% and 90% points. Its count includes its share of the bonds, so a formally empty shell has one too.", "Energies are from the valence-band top, and states are counted down to −12 eV. A shell may have gaps between its marks, so its centre is a mean and needn't be a level. Weight in a distant band can pull a mark far out, and the centre too.", "The U lowers the filled states of the shell that it acts on and raises the empty ones, so these figures depend on its size.", "The shares of the highest filled and the lowest empty state are means over any states that are degenerate with them. Those within 0.3 eV can differ, since a flatter band nearby can outweigh that state.", "The rest of the states lies in shells that aren't named, such as most elements' outer s, or in no orbital, as between the atoms. Most metals' empty p shells aren't projected on, so their neighbours' counts and shares take in part of that weight.", "The remaining notes are on the crystal's structure and ground state.", "A real form can lie above another if it is made at high pressure or temperature. DFT can also misrank two forms, as r²SCAN puts rutile above anatase, and hcp Co above bcc.", "In our tests on ten oxides and oxychlorides of divalent Cu, the gap in r²SCAN with a U missed measured ones by 0.4 eV on average, and was from 1.0 too narrow to 0.4 too wide.", "r²SCAN+U can choose the wrong magnetic order, or give one to a crystal that really has none."], "caution": "Some of these results are doubtful; see the notes after them.", "structure": {"cell": {"a": 9.385, "b": 9.445, "c": 9.493, "alpha": 106.59, "beta": 106.33, "gamma": 111.8}, "sites": [["Li", "2i", 0.1398, 0.3393, 0.1824], ["Li", "2i", 0.1522, 0.5679, 1.0019], ["Cu", "2i", 0.2416, 0.7312, 0.7834], ["Cu", "2i", 0.3987, 0.2072, 0.2846], ["P", "2i", 0.017, 0.6466, 0.3992], ["P", "2i", 0.0777, 0.835, 0.2045], ["P", "2i", 0.1842, 0.0697, 0.9103], ["P", "2i", 0.3123, 0.4164, 0.5769], ["P", "2i", 0.4522, 0.7153, 0.3451], ["P", "2i", 0.4912, 0.104, 0.8526], ["O", "2i", 0.0062, 0.6747, 0.0554], ["O", "2i", 0.0579, 0.5167, 0.7511], ["O", "2i", 0.0658, 0.1129, 0.7928], ["O", "2i", 0.1115, 0.8007, 0.3633], ["O", "2i", 0.1089, 0.8841, 0.8569], ["O", "2i", 0.1317, 0.3226, 0.5777], ["O", "2i", 0.1381, 0.67, 0.5532], ["O", "2i", 0.2364, 0.9819, 0.2404], ["O", "2i", 0.2346, 0.186, 0.0832], ["O", "2i", 0.2887, 0.5748, 0.2058], ["O", "2i", 0.2909, 0.3722, 0.4062], ["O", "2i", 0.3448, 0.1412, 0.8717], ["O", "2i", 0.342, 0.7569, 0.007], ["O", "2i", 0.3938, 0.3199, 0.6538], ["O", "2i", 0.4056, 0.5988, 0.7], ["O", "2i", 0.4585, 0.7704, 0.5104], ["O", "2i", 0.4488, 0.9267, 0.8256], ["O", "2i", 0.4877, 0.121, 0.6912]], "relaxed_in": "r²SCAN+U (U = 3 eV on Cu)", "starting_structure": "a measured one from the Crystallography Open Database"}, "values": {"filled_shells": {"Cu 3d": {"electrons_per_atom": 9.1, "centre_eV": -2.8, "lower_mark_eV": -5.2, "upper_mark_eV": -0.7}, "P 3p": {"electrons_per_atom": 1.1, "centre_eV": -5.94, "lower_mark_eV": -10.3, "upper_mark_eV": -1.9}, "O 2p": {"electrons_per_atom": 5.1, "centre_eV": -3.15, "lower_mark_eV": -7.5, "upper_mark_eV": -0.6}}, "shares_within_0.3_eV_of_the_valence_band_top_percent": {"O 2p": 75, "Cu 3d": 21, "P 3p": 1, "the rest": 3}, "shares_within_0.3_eV_of_the_conduction_band_bottom_percent": {"Cu 3d": 75, "O 2p": 17, "P 3p": 1, "the rest": 7}, "shares_of_the_highest_filled_state_percent": {"O 2p": 90, "Cu 3d": 8, "the rest": 2}, "shares_of_the_lowest_empty_state_percent": {"Cu 3d": 75, "O 2p": 16, "P 3p": 2, "the rest": 7}, "other_spins_edge_below_the_valence_band_top_eV": 0.02, "other_spins_edge_above_the_conduction_band_bottom_eV": 3.14, "top_and_bottom_have_opposite_spins": true}, "ground_state": {"method": "r²SCAN+U", "program": "our DFT code", "energy_above_hull_meV_per_atom": 11, "magnetic_order": "ferromagnetic", "kind_of_order_is_decided_in_this_method": false}, "notes_on_the_results": {"notes": ["What a shell has below the lowest energy that is counted, as in the 2s bands of N, O and F, is left out, so its count can be short. That limit may run through a band here, so the marks and centres of P 3p may depend on it.", "The remaining notes are on the crystal's structure and ground state.", "The crystal lies 11 meV per atom above another structure of this formula, a measured one (COD 2107407) in space group P2_12_12_1.", "The magnetic order is undecided, since the lowest states are too close to rank with confidence.", "The gap depends on the order: in r²SCAN+U and on the same k-points, another state, with opposed spins and no net moment, has a gap that is 0.08 eV wider.", "The electrons with a U may settle in several states, and this is the lowest that a search found in this cell."]}, "run_times": {"this_property": ["Our DFT code, r²SCAN+U single point with density of states (56 atoms, 48 k-points, 7×7×7 k-mesh for the density of states, spin-polarised): 9.9 min on 16 vCPUs (AMD EPYC)."]}}